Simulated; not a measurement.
{"material": "amorphous AlGaO₃ on InGaAs₂", "family": "amorphous insulators on silicon, germanium and other cubic channels", "design": {"channel": "InGaAs2", "host": "Ga", "guest": "Al", "share": 0.5, "nitrogen": 0}, "what": "one periodic stack of amorphous AlGaO₃ and InGaAs₂(001), with two interfaces", "formula": "Al34Ga58In24As40O114", "method": "A stack is periodic, with two abrupt interfaces on InGaAs₂(001), and has no native oxide, interlayer, hydrogen or fixed charge. Both of the channel's faces end in Ga and In. The insulator has just enough extra anions to take the electrons of the faces' cut bonds. The channel is an unstrained, ordered cell of eight atoms, and not a random alloy. The insulator was melted and quenched between the faces by the learned potential PET-MAD, with every mass set to 25 u, under restraints that keep the channel whole, its back bonds free of anions, the anions apart and the film unpolarised. Then r²SCAN relaxed it for up to about eight steps at one k-point, with the channel's inner planes held, and lined up the two sides by the potentials at their atoms. The insulator's edges are medians over 6 cells of the glass alone, which PET-MAD quenched and r²SCAN relaxed. They are from PBE0 with 1/ε∞ of exact exchange, in one snapshot of PET-MAD's zero-point and 300 K vibrations. The channel's edges are HSE06's at r²SCAN's lattice, with the valence edge raised as spin–orbit coupling raises r²SCAN's. The code is our DFT code, but for the channel's lattice and spin–orbit shift and the glass's ε∞, which are VASP's.", "check_against_measurements": {"summary": "This method failed its check, against internal photoemission from one group on 12 channels and photoemission from seven groups on silicon. Between channels, a change in the insulator's conduction edge over the channel's valence edge was 0.68 eV off (root mean square), where 0.5 was allowed and predicting no change gives 0.70. A change of insulator was 0.69 eV off for electrons, against 0.64, and 0.87 for holes, against 0.92. Without silica, both were about twice as far off as predicting no change. Against internal photoemission, the conduction edges of insulators other than silica lay 0.5 eV too low on silicon, on average, and 0.5 eV too high on germanium. Barriers for holes were 0.7 eV too high on average, and Al₂O₃'s and HfO₂'s on silicon 0.9 to 2.3 eV too high. Nine of the alloy channels weren't compared, SiGe among them. The channel's gap, which the barrier for electrons subtracts, is unchecked, as are the density, the permittivity and the bonds.", "properties": {}}, "caveats": ["The potential feels no long-range field, and it sets where the ions near the interface end up, and so the interface's dipole. Melting eight pairs again in r²SCAN moved their mean barriers by up to 0.7 eV, and the standard errors leave that out.", "A stack has a gap if r²SCAN gives it over 0.3 eV at its one k-point. The others are averaged in, and the mean is unsound if they are the majority.", "By our own rule, a cell is partly crystallised if its cations' strongest Bragg peak is over half a perfect crystal's. Glassy ones have 0.15 to 0.4 of it, and some lie between.", "The hybrid's gaps of these glasses can miss those of real films by about 2 eV either way. Silica's is 9.9 eV against a measured 8.9 (Afanas'ev and Stesmans, 2000)."], "against_photoemission": "This very pair wasn't compared. In the check's Al₂O₃ on InGaAs₂, the insulator's conduction edge over the channel's valence edge is 0.27 eV below one group's measured value, and the barrier for holes is 1.33 eV above what follows from that group's gap of the insulator. This design may miss by another amount.", "this_stack": {"electron_barrier_ev": 0.993, "hole_barrier_ev": 4.313, "r2scan_gap_at_one_k_point_ev": 1.088}, "mean_of_all_stacks": {"electron_barrier_ev": 1.327, "hole_barrier_ev": 3.98, "percent_with_a_gap": 100.0}, "partly_crystallised": false, "strongest_bragg_peak_of_the_cations": 0.248, "mean_atom_of_the_channel_faces": {"bonds_to_insulator_anions": 2.25, "bonds_to_insulator_cations": 0.188, "bonds_along_the_face": 0.0, "share_with_under_four_bonds": 0.0}, "largest_force_left_ev_angstrom": 0.044, "quench_ps": 14.1, "structure_from_learned_potential": {"lattice_angstrom": [[11.782, 0.0, 0.0], [0.0, 11.782, 0.0], [0.0, 0.0, 32.15]], "sites_fractional": [["Ga", 0.0402, 0.0364, 0.4731], ["In", 0.2704, 0.2467, 0.4682], ["Ga", 0.9744, 0.4778, 0.4426], ["In", 0.2672, 0.7437, 0.4618], ["Ga", 0.4917, 0.9812, 0.4506], ["In", 0.7563, 0.2585, 0.4633], ["Ga", 0.5312, 0.5279, 0.4533], ["In", 0.7581, 0.7425, 0.4729], ["As", 0.126, 0.364, 0.411], ["As", 0.3836, 0.1278, 0.4125], ["As", 0.1182, 0.8777, 0.4234], ["As", 0.3954, 0.6333, 0.4087], ["As", 0.619, 0.3711, 0.4127], ["As", 0.9011, 0.1317, 0.4177], ["As", 0.631, 0.8663, 0.4135], ["As", 0.8776, 0.6388, 0.412], ["Ga", 0.0034, 0.2483, 0.3667], ["In", 0.2443, 0.997, 0.3691], ["Ga", 0.0017, 0.7577, 0.3688], ["In", 0.2524, 0.5014, 0.3671], ["Ga", 0.5005, 0.2529, 0.3663], ["In", 0.7611, 0.0065, 0.3705], ["Ga", 0.5083, 0.759, 0.3653], ["In", 0.7495, 0.5013, 0.3667], ["As", 0.1151, 0.125, 0.3207], ["As", 0.385, 0.375, 0.3207], ["As", 0.1151, 0.625, 0.3207], ["As", 0.385, 0.875, 0.3207], ["As", 0.6151, 0.125, 0.3207], ["As", 0.885, 0.375, 0.3207], ["As", 0.6151, 0.625, 0.3207], ["As", 0.885, 0.875, 0.3207], ["Ga", 0.0, 0.0, 0.2748], ["In", 0.25, 0.25, 0.2748], ["Ga", 0.0, 0.5, 0.2748], ["In", 0.25, 0.75, 0.2748], ["Ga", 0.5, 0.0, 0.2748], ["In", 0.75, 0.25, 0.2748], ["Ga", 0.5, 0.5, 0.2748], ["In", 0.75, 0.75, 0.2748], ["As", 0.1151, 0.375, 0.229], ["As", 0.385, 0.125, 0.229], ["As", 0.1151, 0.875, 0.229], ["As", 0.385, 0.625, 0.229], ["As", 0.6151, 0.375, 0.229], ["As", 0.885, 0.125, 0.229], ["As", 0.6151, 0.875, 0.229], ["As", 0.885, 0.625, 0.229], ["Ga", 0.0, 0.25, 0.1832], ["In", 0.25, 0.0, 0.1832], ["Ga", 0.0, 0.75, 0.1832], ["In", 0.25, 0.5, 0.1832], ["Ga", 0.5, 0.25, 0.1832], ["In", 0.75, 0.0, 0.1832], ["Ga", 0.5, 0.75, 0.1832], ["In", 0.75, 0.5, 0.1832], ["As", 0.1151, 0.125, 0.1374], ["As", 0.385, 0.375, 0.1374], ["As", 0.1151, 0.625, 0.1374], ["As", 0.385, 0.875, 0.1374], ["As", 0.6151, 0.125, 0.1374], ["As", 0.885, 0.375, 0.1374], ["As", 0.6151, 0.625, 0.1374], ["As", 0.885, 0.875, 0.1374], ["Ga", 0.9982, 0.0031, 0.0946], ["In", 0.2545, 0.2478, 0.0921], ["Ga", 0.998, 0.5053, 0.0928], ["In", 0.2529, 0.7465, 0.0915], ["Ga", 0.5044, 0.0015, 0.0886], ["In", 0.7425, 0.2545, 0.0914], ["Ga", 0.5052, 0.4973, 0.0899], ["In", 0.7445, 0.7533, 0.0902], ["As", 0.1211, 0.3835, 0.0513], ["As", 0.3856, 0.1294, 0.0418], ["As", 0.1123, 0.878, 0.0517], ["As", 0.3829, 0.6205, 0.0445], ["As", 0.6125, 0.3724, 0.042], ["As", 0.887, 0.1284, 0.0502], ["As", 0.6239, 0.8818, 0.0392], ["As", 0.8832, 0.6288, 0.0451], ["Ga", 0.004, 0.2608, 0.0084], ["In", 0.2339, 0.0049, 0.003], ["Ga", 0.0045, 0.757, 0.0033], ["In", 0.2532, 0.4858, 0.9973], ["Ga", 0.4671, 0.2625, 0.9876], ["In", 0.7979, 0.9863, 0.9973], ["Ga", 0.4804, 0.7643, 0.0009], ["In", 0.7825, 0.4728, 0.0004], ["O", 0.7185, 0.3073, 0.7812], ["Ga", 0.8242, 0.6102, 0.689], ["O", 0.1287, 0.6652, 0.8457], ["O", 0.4574, 0.694, 0.5543], ["O", 0.9869, 0.2937, 0.9058], ["O", 0.1174, 0.2592, 0.8259], ["Ga", 0.1169, 0.2372, 0.5413], ["O", 0.2311, 0.022, 0.5971], ["O", 0.4231, 0.7426, 0.8574], ["O", 0.5118, 0.4216, 0.8046], ["Ga", 0.8327, 0.6331, 0.5694], ["O", 0.786, 0.9692, 0.6855], ["O", 0.9998, 0.0474, 0.9028], ["Al", 0.6132, 0.6142, 0.7549], ["Al", 0.7619, 0.8325, 0.713], ["Ga", 0.0765, 0.0396, 0.619], ["O", 0.5629, 0.8988, 0.8496], ["Ga", 0.6008, 0.8062, 0.6037], ["Al", 0.0727, 0.1719, 0.92], ["Ga", 0.564, 0.3298, 0.765], ["O", 0.925, 0.671, 0.8228], ["O", 0.2087, 0.693, 0.6047], ["Al", 0.2935, 0.3074, 0.9264], ["Al", 0.2827, 0.6924, 0.8525], ["O", 0.0512, 0.4466, 0.5666], ["Al", 0.8791, 0.1364, 0.541], ["Ga", 0.2701, 0.4068, 0.6173], ["O", 0.1741, 0.404, 0.9441], ["Ga", 0.6661, 0.0127, 0.5329], ["Al", 0.8049, 0.9723, 0.6246], ["O", 0.8748, 0.8504, 0.6014], ["Ga", 0.582, 0.6032, 0.5432], ["O", 0.3277, 0.5544, 0.8302], ["Ga", 0.3975, 0.9046, 0.8452], ["Al", 0.4123, 0.4735, 0.6986], ["Al", 0.0286, 0.4198, 0.9334], ["O", 0.8402, 0.8313, 0.7608], ["Ga", 0.4336, 0.8489, 0.5337], ["O", 0.8712, 0.1717, 0.8359], ["O", 0.3185, 0.4294, 0.743], ["Ga", 0.4396, 0.7089, 0.6835], ["O", 0.1504, 0.493, 0.6423], ["Al", 0.0184, 0.4817, 0.6171], ["Al", 0.5631, 0.1878, 0.619], ["O", 0.3741, 0.9407, 0.9024], ["O", 0.2572, 0.8361, 0.8238], ["O", 0.7994, 0.0248, 0.5724], ["O", 0.212, 0.6691, 0.755], ["Al", 0.4309, 0.4469, 0.8492], ["Al", 0.0625, 0.3286, 0.7832], ["O", 0.6545, 0.9405, 0.6311], ["O", 0.0892, 0.7022, 0.6773], ["O", 0.5578, 0.7391, 0.6516], ["Ga", 0.9768, 0.7683, 0.6365], ["Al", 0.8162, 0.4195, 0.785], ["Ga", 0.2371, 0.8609, 0.6068], ["O", 0.0817, 0.669, 0.9663], ["O", 0.205, 0.1997, 0.8989], ["O", 0.6327, 0.6172, 0.4886], ["Ga", 0.8702, 0.0957, 0.7038], ["O", 0.4031, 0.8689, 0.4788], ["O", 0.0638, 0.8201, 0.7686], ["O", 0.8083, 0.2446, 0.6928], ["O", 0.783, 0.11, 0.9549], ["Al", 0.2567, 0.231, 0.8459], ["O", 0.1547, 0.1292, 0.498], ["O", 0.784, 0.4591, 0.6878], ["O", 0.6754, 0.6682, 0.8744], ["O", 0.911, 0.0871, 0.6441], ["Al", 0.6422, 0.0141, 0.8622], ["Al", 0.8697, 0.8838, 0.5437], ["O", 0.7011, 0.5024, 0.9428], ["O", 0.8236, 0.0675, 0.7602], ["Al", 0.6944, 0.3644, 0.5679], ["O", 0.4099, 0.2654, 0.5207], ["O", 0.0235, 0.5379, 0.8982], ["O", 0.1497, 0.1285, 0.6599], ["Ga", 0.8712, 0.3002, 0.8685], ["O", 0.7354, 0.5464, 0.7811], ["Ga", 0.2952, 0.8391, 0.9349], ["O", 0.3404, 0.3445, 0.8731], ["O", 0.8068, 0.4764, 0.5586], ["Al", 0.6313, 0.3907, 0.9171], ["O", 0.2193, 0.6273, 0.5121], ["Al", 0.2036, 0.6304, 0.6532], ["O", 0.5794, 0.1361, 0.5699], ["Al", 0.3486, 0.9193, 0.6977], ["O", 0.1347, 0.2579, 0.7418], ["O", 0.4243, 0.1721, 0.639], ["Ga", 0.5753, 0.7444, 0.8451], ["Ga", 0.9468, 0.9497, 0.7679], ["O", 0.221, 0.2722, 0.5925], ["Al", 0.4234, 0.0837, 0.9049], ["O", 0.3807, 0.1057, 0.8523], ["O", 0.1669, 0.9303, 0.9481], ["O", 0.9808, 0.9455, 0.8244], ["O", 0.022, 0.1514, 0.5823], ["Ga", 0.3021, 0.6592, 0.5595], ["Al", 0.9078, 0.0369, 0.8592], ["O", 0.4375, 0.9611, 0.789], ["O", 0.9315, 0.6104, 0.6187], ["O", 0.5173, 0.1835, 0.7504], ["O", 0.5558, 0.9028, 0.5607], ["Ga", 0.2284, 0.8342, 0.7676], ["Al", 0.6172, 0.9915, 0.6817], ["O", 0.3251, 0.8366, 0.6546], ["O", 0.6169, 0.1138, 0.8212], ["O", 0.5295, 0.4756, 0.8915], ["Al", 0.4587, 0.1585, 0.6961], ["O", 0.8504, 0.4079, 0.4705], ["O", 0.2902, 0.8293, 0.5537], ["Ga", 0.9188, 0.2315, 0.6176], ["O", 0.7794, 0.9845, 0.8721], ["Ga", 0.7499, 0.1577, 0.7964], ["Ga", 0.6033, 0.6132, 0.9191], ["Al", 0.0952, 0.6739, 0.9116], ["Ga", 0.1594, 0.1058, 0.716], ["O", 0.5619, 0.4604, 0.5654], ["O", 0.5218, 0.6977, 0.953], ["O", 0.7288, 0.2917, 0.8935], ["Ga", 0.0167, 0.5426, 0.8387], ["O", 0.3324, 0.2331, 0.796], ["O", 0.5743, 0.7333, 0.7865], ["O", 0.8873, 0.7307, 0.5301], ["O", 0.0871, 0.1661, 0.9743], ["O", 0.4255, 0.504, 0.4926], ["Al", 0.2828, 0.2826, 0.7482], ["O", 0.6272, 0.8974, 0.7263], ["Al", 0.6741, 0.3174, 0.6765], ["O", 0.6412, 0.3193, 0.6227], ["O", 0.2465, 0.7098, 0.9079], ["Ga", 0.065, 0.6902, 0.733], ["O", 0.9376, 0.3903, 0.9776], ["O", 0.3835, 0.1802, 0.9432], ["Al", 0.6791, 0.1743, 0.9283], ["O", 0.5475, 0.0665, 0.4952], ["O", 0.8583, 0.7592, 0.6762], ["O", 0.0826, 0.8845, 0.6265], ["O", 0.6123, 0.1509, 0.6725], ["O", 0.0119, 0.0435, 0.7263], ["Ga", 0.9228, 0.4114, 0.5232], ["O", 0.1052, 0.4748, 0.7943], ["O", 0.7665, 0.1226, 0.5049], ["O", 0.7432, 0.8834, 0.5126], ["O", 0.8974, 0.4213, 0.832], ["Al", 0.1493, 0.4945, 0.5236], ["O", 0.3312, 0.5994, 0.6776], ["O", 0.6837, 0.6827, 0.5791], ["Ga", 0.4242, 0.4151, 0.5373], ["Ga", 0.0285, 0.793, 0.8347], ["O", 0.8139, 0.256, 0.5779], ["O", 0.594, 0.2805, 0.9522], ["O", 0.9614, 0.995, 0.5214], ["O", 0.9647, 0.3615, 0.6478], ["O", 0.7158, 0.6842, 0.7233], ["O", 0.9663, 0.2576, 0.5199], ["O", 0.4028, 0.8061, 0.7303], ["O", 0.0247, 0.8039, 0.8944], ["O", 0.5764, 0.0835, 0.9054], ["O", 0.3092, 0.4906, 0.5699], ["O", 0.3715, 0.3852, 0.6581], ["O", 0.5018, 0.5826, 0.7217], ["O", 0.0226, 0.5159, 0.4955], ["O", 0.2346, 0.9595, 0.7304], ["Al", 0.8976, 0.364, 0.6982], ["Al", 0.519, 0.859, 0.7609], ["Ga", 0.8376, 0.6763, 0.7757], ["O", 0.9318, 0.3655, 0.7525], ["O", 0.9342, 0.6049, 0.7356], ["Ga", 0.2499, 0.5319, 0.7805], ["Ga", 0.4561, 0.1194, 0.7996], ["O", 0.6459, 0.3074, 0.5183], ["O", 0.1961, 0.3551, 0.5125], ["O", 0.3568, 0.8565, 0.9867], ["O", 0.3164, 0.1768, 0.7127], ["Al", 0.5425, 0.199, 0.5219], ["O", 0.4658, 0.0068, 0.6928], ["Al", 0.0254, 0.9176, 0.9306], ["O", 0.5593, 0.368, 0.7084], ["O", 0.933, 0.8798, 0.9725], ["O", 0.3737, 0.3785, 0.9693], ["Ga", 0.2778, 0.153, 0.6225]]}, "structure_after_r2scan": {"lattice_angstrom": [[11.782, 0.0, 0.0], [0.0, 11.782, 0.0], [0.0, 0.0, 32.15]], "sites_fractional": [["Ga", 0.0318, 0.03, 0.4722], ["In", 0.2596, 0.2377, 0.466], ["Ga", 0.9702, 0.474, 0.4423], ["In", 0.2597, 0.7395, 0.4611], ["Ga", 0.4858, 0.9753, 0.449], ["In", 0.7516, 0.2525, 0.4623], ["Ga", 0.529, 0.5263, 0.4522], ["In", 0.7544, 0.7379, 0.471], ["As", 0.122, 0.3601, 0.411], ["As", 0.3802, 0.1237, 0.4113], ["As", 0.1117, 0.8729, 0.4228], ["As", 0.3908, 0.6298, 0.409], ["As", 0.6127, 0.3666, 0.4129], ["As", 0.8984, 0.1279, 0.4172], ["As", 0.6271, 0.8619, 0.4129], ["As", 0.877, 0.636, 0.4115], ["Ga", 0.0002, 0.2454, 0.3662], ["In", 0.2406, 0.9925, 0.3688], ["Ga", 0.0002, 0.7541, 0.3679], ["In", 0.249, 0.4975, 0.3672], ["Ga", 0.4975, 0.2497, 0.3656], ["In", 0.7577, 0.0034, 0.3705], ["Ga", 0.5052, 0.7555, 0.365], ["In", 0.7464, 0.4978, 0.3672], ["As", 0.1151, 0.125, 0.3207], ["As", 0.385, 0.375, 0.3207], ["As", 0.1151, 0.625, 0.3207], ["As", 0.385, 0.875, 0.3207], ["As", 0.6151, 0.125, 0.3207], ["As", 0.885, 0.375, 0.3207], ["As", 0.6151, 0.625, 0.3207], ["As", 0.885, 0.875, 0.3207], ["Ga", 0.0, 0.0, 0.2748], ["In", 0.25, 0.25, 0.2748], ["Ga", 0.0, 0.5, 0.2748], ["In", 0.25, 0.75, 0.2748], ["Ga", 0.5, 0.0, 0.2748], ["In", 0.75, 0.25, 0.2748], ["Ga", 0.5, 0.5, 0.2748], ["In", 0.75, 0.75, 0.2748], ["As", 0.1151, 0.375, 0.229], ["As", 0.385, 0.125, 0.229], ["As", 0.1151, 0.875, 0.229], ["As", 0.385, 0.625, 0.229], ["As", 0.6151, 0.375, 0.229], ["As", 0.885, 0.125, 0.229], ["As", 0.6151, 0.875, 0.229], ["As", 0.885, 0.625, 0.229], ["Ga", 0.0, 0.25, 0.1832], ["In", 0.25, 0.0, 0.1832], ["Ga", 0.0, 0.75, 0.1832], ["In", 0.25, 0.5, 0.1832], ["Ga", 0.5, 0.25, 0.1832], ["In", 0.75, 0.0, 0.1832], ["Ga", 0.5, 0.75, 0.1832], ["In", 0.75, 0.5, 0.1832], ["As", 0.1151, 0.125, 0.1374], ["As", 0.385, 0.375, 0.1374], ["As", 0.1151, 0.625, 0.1374], ["As", 0.385, 0.875, 0.1374], ["As", 0.6151, 0.125, 0.1374], ["As", 0.885, 0.375, 0.1374], ["As", 0.6151, 0.625, 0.1374], ["As", 0.885, 0.875, 0.1374], ["Ga", 0.9985, 0.0021, 0.0939], ["In", 0.2543, 0.2472, 0.0919], ["Ga", 0.9979, 0.5043, 0.0925], ["In", 0.2537, 0.7449, 0.091], ["Ga", 0.505, 0.9993, 0.0887], ["In", 0.7427, 0.2538, 0.0913], ["Ga", 0.505, 0.4968, 0.0894], ["In", 0.7444, 0.7527, 0.0899], ["As", 0.1178, 0.3793, 0.0499], ["As", 0.3824, 0.1235, 0.0411], ["As", 0.1093, 0.8732, 0.0503], ["As", 0.3805, 0.6163, 0.0422], ["As", 0.6082, 0.3672, 0.041], ["As", 0.8841, 0.1248, 0.049], ["As", 0.6203, 0.8784, 0.0379], ["As", 0.88, 0.6239, 0.0441], ["Ga", 0.0006, 0.255, 0.0073], ["In", 0.2326, 0.9965, 0.0014], ["Ga", 0.9994, 0.7518, 0.0025], ["In", 0.2496, 0.4784, 0.9956], ["Ga", 0.4579, 0.2524, 0.9859], ["In", 0.7941, 0.9819, 0.9962], ["Ga", 0.4775, 0.7597, 0.9986], ["In", 0.7782, 0.4659, 0.0001], ["O", 0.7085, 0.2934, 0.78], ["Ga", 0.8103, 0.5966, 0.6881], ["O", 0.1193, 0.6537, 0.8432], ["O", 0.4511, 0.6904, 0.556], ["O", 0.9803, 0.285, 0.9039], ["O", 0.1114, 0.2448, 0.8232], ["Ga", 0.1081, 0.2288, 0.5403], ["O", 0.2196, 0.0112, 0.5951], ["O", 0.4152, 0.7269, 0.8552], ["O", 0.5029, 0.4163, 0.801], ["Ga", 0.8209, 0.6238, 0.567], ["O", 0.7748, 0.9552, 0.6839], ["O", 0.9934, 0.0379, 0.9006], ["Al", 0.6012, 0.5981, 0.7543], ["Al", 0.7499, 0.8185, 0.7113], ["Ga", 0.0651, 0.0272, 0.6173], ["O", 0.555, 0.8847, 0.847], ["Ga", 0.589, 0.7927, 0.6006], ["Al", 0.0658, 0.1631, 0.9184], ["Ga", 0.5544, 0.3166, 0.7634], ["O", 0.916, 0.6585, 0.8205], ["O", 0.1994, 0.6824, 0.6023], ["Al", 0.2858, 0.2985, 0.9244], ["Al", 0.2731, 0.6793, 0.8506], ["O", 0.0446, 0.4324, 0.5659], ["Al", 0.8712, 0.1273, 0.5401], ["Ga", 0.259, 0.3957, 0.6161], ["O", 0.1682, 0.3962, 0.9414], ["Ga", 0.6586, 0.0054, 0.531], ["Al", 0.7929, 0.9608, 0.6231], ["O", 0.8631, 0.8396, 0.5999], ["Ga", 0.5666, 0.5903, 0.5389], ["O", 0.3179, 0.5426, 0.8277], ["Ga", 0.39, 0.8871, 0.8428], ["Al", 0.4, 0.4627, 0.6968], ["Al", 0.0222, 0.4108, 0.9322], ["O", 0.8297, 0.8177, 0.7587], ["Ga", 0.4249, 0.8431, 0.5323], ["O", 0.8638, 0.1612, 0.8344], ["O", 0.3046, 0.4177, 0.7401], ["Ga", 0.4323, 0.6954, 0.6821], ["O", 0.1406, 0.4835, 0.6408], ["Al", 0.0084, 0.4707, 0.6158], ["Al", 0.5534, 0.1762, 0.6179], ["O", 0.3633, 0.9309, 0.898], ["O", 0.2503, 0.8204, 0.8208], ["O", 0.7902, 0.0158, 0.5712], ["O", 0.2007, 0.6545, 0.7522], ["Al", 0.4241, 0.4381, 0.8471], ["Al", 0.0522, 0.3149, 0.7817], ["O", 0.643, 0.9284, 0.629], ["O", 0.0781, 0.6912, 0.6753], ["O", 0.5481, 0.7298, 0.6498], ["Ga", 0.9641, 0.7557, 0.6347], ["Al", 0.8059, 0.4056, 0.7847], ["Ga", 0.2253, 0.8501, 0.6042], ["O", 0.0751, 0.6631, 0.965], ["O", 0.1972, 0.1914, 0.8967], ["O", 0.633, 0.6128, 0.4863], ["Ga", 0.8581, 0.0818, 0.7027], ["O", 0.3971, 0.8624, 0.4771], ["O", 0.0535, 0.8067, 0.7659], ["O", 0.7989, 0.2318, 0.6916], ["O", 0.7748, 0.0963, 0.9502], ["Al", 0.2507, 0.2213, 0.8441], ["O", 0.1473, 0.1209, 0.4969], ["O", 0.7732, 0.4453, 0.6859], ["O", 0.6706, 0.6564, 0.8722], ["O", 0.9002, 0.0752, 0.6431], ["Al", 0.6333, 0.0004, 0.8603], ["Al", 0.8614, 0.8752, 0.5426], ["O", 0.6933, 0.4921, 0.9419], ["O", 0.8126, 0.0537, 0.759], ["Al", 0.6864, 0.3553, 0.5674], ["O", 0.4042, 0.2627, 0.5166], ["O", 0.0151, 0.5291, 0.8968], ["O", 0.1392, 0.1137, 0.6586], ["Ga", 0.8621, 0.289, 0.8681], ["O", 0.7255, 0.5321, 0.7796], ["Ga", 0.2877, 0.8298, 0.9327], ["O", 0.3336, 0.3362, 0.8708], ["O", 0.7997, 0.4662, 0.5574], ["Al", 0.6225, 0.3815, 0.9159], ["O", 0.2163, 0.615, 0.5102], ["Al", 0.1937, 0.6215, 0.6511], ["O", 0.5687, 0.1295, 0.5682], ["Al", 0.3373, 0.9065, 0.6958], ["O", 0.1225, 0.2443, 0.7395], ["O", 0.4143, 0.1589, 0.6375], ["Ga", 0.5677, 0.7301, 0.8437], ["Ga", 0.9363, 0.9357, 0.7662], ["O", 0.2122, 0.2601, 0.5913], ["Al", 0.4131, 0.0738, 0.9026], ["O", 0.3711, 0.1031, 0.8506], ["O", 0.1615, 0.9224, 0.9455], ["O", 0.9735, 0.9334, 0.8224], ["O", 0.0114, 0.1411, 0.5812], ["Ga", 0.296, 0.6505, 0.558], ["Al", 0.9011, 0.0258, 0.8574], ["O", 0.4273, 0.9491, 0.7875], ["O", 0.9234, 0.6, 0.6158], ["O", 0.507, 0.1705, 0.7487], ["O", 0.5484, 0.8957, 0.5584], ["Ga", 0.2174, 0.8188, 0.7652], ["Al", 0.6055, 0.9774, 0.6796], ["O", 0.3119, 0.8264, 0.6524], ["O", 0.6066, 0.1006, 0.8195], ["O", 0.5234, 0.467, 0.8889], ["Al", 0.4487, 0.1448, 0.6947], ["O", 0.8459, 0.402, 0.4688], ["O", 0.2799, 0.8212, 0.5508], ["Ga", 0.9086, 0.22, 0.617], ["O", 0.7716, 0.9704, 0.8666], ["Ga", 0.7411, 0.1444, 0.7959], ["Ga", 0.6001, 0.6046, 0.9182], ["Al", 0.0869, 0.6648, 0.9108], ["Ga", 0.1477, 0.0916, 0.7148], ["O", 0.5561, 0.4506, 0.5667], ["O", 0.5191, 0.6975, 0.9494], ["O", 0.7182, 0.2815, 0.8913], ["Ga", 0.0077, 0.5306, 0.8375], ["O", 0.3244, 0.225, 0.7933], ["O", 0.5627, 0.7195, 0.7848], ["O", 0.8793, 0.7226, 0.5286], ["O", 0.0807, 0.16, 0.9723], ["O", 0.4419, 0.5144, 0.4992], ["Al", 0.2708, 0.2704, 0.7457], ["O", 0.6155, 0.8832, 0.7244], ["Al", 0.6655, 0.3066, 0.6756], ["O", 0.6334, 0.3062, 0.622], ["O", 0.2378, 0.7006, 0.9054], ["Ga", 0.0531, 0.6768, 0.731], ["O", 0.9317, 0.3835, 0.9761], ["O", 0.3744, 0.1697, 0.9411], ["Al", 0.6681, 0.1638, 0.9263], ["O", 0.5408, 0.0609, 0.4933], ["O", 0.8443, 0.7444, 0.674], ["O", 0.0705, 0.8717, 0.6236], ["O", 0.6018, 0.1368, 0.6713], ["O", 0.0006, 0.0287, 0.7244], ["Ga", 0.9161, 0.4031, 0.5221], ["O", 0.0945, 0.4611, 0.7927], ["O", 0.76, 0.1145, 0.5033], ["O", 0.7372, 0.8774, 0.5106], ["O", 0.8881, 0.4097, 0.8311], ["Al", 0.1435, 0.4842, 0.5236], ["O", 0.322, 0.5888, 0.6748], ["O", 0.6723, 0.6717, 0.5757], ["Ga", 0.4193, 0.406, 0.538], ["Ga", 0.0176, 0.7806, 0.8337], ["O", 0.8057, 0.2463, 0.5769], ["O", 0.5838, 0.2697, 0.9499], ["O", 0.9538, 0.9863, 0.5204], ["O", 0.9556, 0.3505, 0.6471], ["O", 0.7035, 0.6703, 0.7225], ["O", 0.958, 0.2484, 0.5184], ["O", 0.392, 0.7935, 0.7285], ["O", 0.0163, 0.7941, 0.8927], ["O", 0.5667, 0.0716, 0.9027], ["O", 0.2996, 0.4799, 0.5686], ["O", 0.3631, 0.3743, 0.6559], ["O", 0.4921, 0.5698, 0.7194], ["O", 0.017, 0.5085, 0.4956], ["O", 0.2241, 0.9463, 0.7289], ["Al", 0.8876, 0.3515, 0.6973], ["Al", 0.508, 0.846, 0.7594], ["Ga", 0.8264, 0.6629, 0.7742], ["O", 0.9209, 0.3529, 0.7515], ["O", 0.9224, 0.5916, 0.7334], ["Ga", 0.2385, 0.5188, 0.7787], ["Ga", 0.4457, 0.1082, 0.7982], ["O", 0.6403, 0.3003, 0.5174], ["O", 0.188, 0.3452, 0.5111], ["O", 0.3547, 0.8526, 0.983], ["O", 0.3058, 0.1641, 0.7106], ["Al", 0.5355, 0.1931, 0.52], ["O", 0.4547, 0.9934, 0.6912], ["Al", 0.0195, 0.9087, 0.9292], ["O", 0.5505, 0.3557, 0.7071], ["O", 0.9271, 0.8729, 0.9708], ["O", 0.3677, 0.3699, 0.9666], ["Ga", 0.2671, 0.1404, 0.6218]]}, "definitions": "The barrier for holes is the channel's valence edge less the insulator's, and that for electrons is the insulator's conduction edge less the channel's. By our own rule, the glass's valence edge passes over one filled level for every 20 anions, which in oxides usually puts it 0.2 to 0.7 eV under the highest, and with nitrogen can put it further. Its conduction edge passes over up to as many empty levels that are spread over fewer than ten atoms.", "run_times": ["r²SCAN and HSE06 on the channel's crystal in our DFT code (8 atoms): 279 s on 16 vCPUs (AMD EPYC).", "melt, quench and vibrations of the glass with PET-MAD, 6 runs (125 atoms): 2,563 to 3,198 s each on 4 vCPUs (AMD EPYC).", "r²SCAN relaxation of the glass in our DFT code, 6 runs (125 atoms): 83 to 258 s each on 16 vCPUs (AMD EPYC).", "levels of the glass in our DFT code, once with HSE06 and twice with dielectric-dependent PBE0, 6 runs (125 atoms): 264 to 330 s each on 16 vCPUs (AMD EPYC).", "melt and quench of the insulator on the channel with PET-MAD, 10 runs (270 atoms): 1,640 to 2,288 s each on 16 vCPUs (AMD EPYC).", "r²SCAN relaxation of the stack in our DFT code, 10 runs (270 atoms): 268 to 981 s each on 16 vCPUs (AMD EPYC, Intel Xeon)."]}